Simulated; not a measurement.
{"title": "Dissociative adsorption, on bare Au(111): SiMe₃(NMe₂) dissociates at its bond to NMe₂", "sort": "dissociative adsorption", "process": "Steps of this sort occur in an inhibitor's adsorption for area-selective deposition. These molecules and this surface are one of many combinations that were calculated for comparison, and need not be a working process.", "equation": "SiMe₃(NMe₂) → SiMe₃* + NMe₂*", "notation": "A star marks what is bound to the surface. Me is methyl and NMe₂ is dimethylamido.", "surface": "bare Au(111)", "molecules": ["SiMe₃(NMe₂), (dimethylamino)trimethylsilane (DMATMS)"], "series": [{"series": "on several surfaces: SiMe₃(NMe₂) dissociates at its bond to NMe₂", "what_changes": "the surface", "here": "bare Au(111)"}], "method": {"slab": "The slab was cut from the bulk crystal, with 4 atomic layers. The lowest 2 are held at the bulk's places. The cell has r²SCAN+rVV10's own lattice constants. The slab lacks the real face's herringbone reconstruction. For this record DFT relaxed all but the 32 held atoms of the slab's 64 (Au₆₄), in a periodic cell of 11.60 by 11.60 Å at 120° (1.16 nm²) that is 27.5 Å high.", "dft": "Plane-wave PAW DFT in our DFT code, with a cutoff of 510 eV (around which the plane waves fade out), a 4×4 mesh of k-points shifted from Γ by 0.5 and 0.5 of a step, Gaussian smearing of 0.2 eV and a dipole correction. Each gas is one molecule in a box, at the same cutoff. Structures were converged on r²SCAN+rVV10's own forces, to 0.03 eV/Å unless a doubt says otherwise, by our optimiser, in which a learned potential only chooses the next point. Each energy is then a single point with a search for lower electronic states, magnetic ones included. The values in rev-vdW-DF2 and RPBE are such single points on r²SCAN+rVV10's structures, and not those methods' own minima or saddles. RPBE has no dispersion term, so can put a state that dispersion binds, as it does a large adsorbed molecule, far too high.", "search": "Paths were searched with the potential PET-MAD (PET-MAD-S 1.6, learned from r²SCAN without spin), with D3(BJ) added. From 3 choices of reacting atoms it relaxed 198 poses with the bonds half made, tried to climb from 20 of them to saddles, and drove the bonds from 20 other starts, and found 28 paths, repeats included. The choices were of these sorts: over one Au atom; with the molecule's Si brought to an Au atom bonded to nine Au, and its N to an Au atom bonded to nine Au; with only the ligand brought to an Au atom bonded to nine Au. A second learned potential made 141 further searches for saddles and relaxed 200 poses of the adsorbed gas. 6 of the lowest paths were then tried in DFT. The record gives one that runs downhill from the gas if there is one, and otherwise the lowest, preferring those without side reactions. Each saddle has a negative curvature in DFT, and was followed down on both sides. A lower path, or another reaction altogether, may exist. Any barrier between the gas and the path's start wasn't searched for in DFT.", "zero_point_terms": "They are harmonic, from the vibrations of 9 atoms at and around the reacting bonds, with all the others held. Each is for r²SCAN+rVV10's own states, and needn't suit a method whose value is between others. None is given for a value whose free molecule isn't wholly among those atoms.", "warnings": "The optimiser's points go through the program's interface for dynamics, which can warn of a trajectory's energy whenever the search jumps to an unrelated structure. A real change of electronic state at a given structure shows against its single point, and is then listed as a doubt."}, "known_errors": ["This sort of step missed our check against measurements. Against 10 barriers from the gas to the dissociation of H₂, CH₄ and NH₃ on elemental metals, derived from experiments, r²SCAN+rVV10 was off by 0.34 eV on average (55% of their mean size), and too low in 9. Of 24 differences over 0.3 eV between those cases, r²SCAN+rVV10 had the right sign in 24, and was off by 0.26 eV (35%) on average. Most of the references are for a rigid face, where ours relaxes. That of H₂ on Ru is on the way in from the gas, where ours is a later saddle. No precursor was checked.", "In 97 random steps of this kind, searched with one potential, a second search with twice the tries found a path more than 0.1 eV lower, or one with no barrier, in 16, where barriers averaged 0.9 eV. Three slower ones hadn't ended, and neither search can find a mechanism that wasn't among its routes.", "On our structures, mostly of non-metals, VASP's single points repeated 133 of r²SCAN+rVV10's barriers to 0.008 eV on average (1% of their mean size), and 159 reaction energies to 0.012 eV (1%). A finer k-mesh moved such values by under 0.01 eV on average (under 1%), and by 0.17 eV at most.", "Energies are electronic ones, extrapolated to no smearing, with no zero-point, thermal or entropy terms and no spin–orbit coupling. They hold for this slab and coverage, and the slab's size wasn't varied for this case."], "doubts": ["Some of these results are doubtful; see the notes after them."], "reacting_bonds": {"site_and_mechanism": "with the molecule's Si brought to an Au atom bonded to nine Au, and its N to an Au atom bonded to nine Au", "bonds_to_break": ["Si65–N79"], "pairs_that_the_search_drew_together": ["Si65–Au64", "N79–Au63"]}, "outcome": "One saddle was found on the path.", "values": [{"quantity": "barrier", "definition": "The energy of the saddle less that of the path's start.", "eV": {"r²SCAN+rVV10": 1.93, "rev-vdW-DF2": 1.88, "RPBE": 2.26}, "agreement": "The slab's 2 methods with dispersion span 0.05 eV, or 3% of r²SCAN+rVV10's value.", "zero_point_term_to_add_eV": {"r²SCAN+rVV10": -0.04}}, {"quantity": "saddle's energy from the gas", "definition": "The energy of the saddle less that of the reactants apart. It's negative where the saddle lies below the gas's level.", "eV": {"r²SCAN+rVV10": 0.93, "rev-vdW-DF2": 1.13, "RPBE": 2.91}, "agreement": "The slab's 2 methods with dispersion agree on the sign, and span 0.20 eV, or 22% of r²SCAN+rVV10's value. RPBE, without dispersion, has the same sign as r²SCAN+rVV10."}, {"quantity": "reverse barrier", "definition": "The energy of the saddle less that of the path's end.", "eV": {"r²SCAN+rVV10": 0.55, "rev-vdW-DF2": 0.5, "RPBE": 0.61}, "agreement": "The slab's 2 methods with dispersion span 0.05 eV, or 9% of r²SCAN+rVV10's value.", "zero_point_term_to_add_eV": {"r²SCAN+rVV10": -0.01}}, {"quantity": "largest rise", "definition": "Each method's own largest rise from one state to a later one, between the reactants and the products, among the states that it calculated. In r²SCAN+rVV10 it's from the path's start to the saddle.", "eV": {"r²SCAN+rVV10": 1.93, "rev-vdW-DF2": 1.88, "RPBE": 2.91}, "agreement": "The slab's 2 methods with dispersion span 0.05 eV, or 3% of r²SCAN+rVV10's value.", "zero_point_term_to_add_eV": {"r²SCAN+rVV10": -0.04}}, {"quantity": "adsorption energy", "definition": "The energy of the path's start less that of the reactants apart. It's negative where the gas binds, before it reacts. Only places near the reacting sites were searched.", "eV": {"r²SCAN+rVV10": -1.0, "rev-vdW-DF2": -0.76, "RPBE": 0.65}, "agreement": "The slab's 2 methods with dispersion agree on the sign, and span 0.24 eV, or 24% of r²SCAN+rVV10's value. RPBE, without dispersion, has the opposite sign to r²SCAN+rVV10."}, {"quantity": "reaction energy", "definition": "The energy of the path's end less that of the reactants apart. It's negative where the step releases energy. The product is the minimum in which this path ends, and may not be the lowest.", "eV": {"r²SCAN+rVV10": 0.38, "rev-vdW-DF2": 0.63, "RPBE": 2.29}, "agreement": "The slab's 2 methods with dispersion agree on the sign, and span 0.25 eV, or 66% of r²SCAN+rVV10's value. RPBE, without dispersion, has the same sign as r²SCAN+rVV10."}, {"quantity": "reaction energy to the lowest product found", "definition": "The same equation's energy, to the lowest product of a separate search over sites and conformers, which a learned potential proposed and DFT relaxed. No path to that product was calculated. This case's series take this value. Its route or site, before it relaxed: over one Au atom. In it Si65 is bonded to C74, C70, C66 and Au63; N79 is bonded to C80, C78, Au61 and Au64.", "eV": {"r²SCAN+rVV10": 0.11, "rev-vdW-DF2": 0.38, "RPBE": 2.11}, "agreement": "The slab's 2 methods with dispersion agree on the sign, and span 0.27 eV, or 245% of r²SCAN+rVV10's value. RPBE, without dispersion, has the same sign as r²SCAN+rVV10."}], "notes": ["No rate is given, since the barrier or the vibrations that were calculated don't support one."], "states": {"about": "All of these are r²SCAN+rVV10's, unless a key names another method. An atom's number is its place in the cell, and a bonded neighbour is any atom within about 1.3 times the sum of the covalent radii, which at a saddle can be a mere contact. Energies count from the surface before the step, with any arriving gas far away. An imaginary wavenumber is from DFT's curvature along a direction that the optimiser's model gave, so its size is a lower limit. Atoms' moments are Hirshfeld's. Where a molecule has no bound empty level, its LUMO is a state of its box. A d band's centre is taken from 10 eV below the Fermi level to 5 eV above. The dipole is the whole cell's, and is positive where its positive end is on top.", "in_order": [{"state": "the surface before the step", "is": "a minimum", "bonded_neighbours_Å": {"Au63": "9 Au at 2.90 to 2.92", "Au64": "9 Au at 2.90 to 2.92"}, "bader_charges_e": {"Au63": -0.03, "Au64": -0.03}, "work_function_eV": 5.26, "d_band_centres_from_the_fermi_level_eV": {"Au63": -3.68, "Au64": -3.67}, "dipole_e_Å": -0.01}, {"state": "the arriving gas", "is": "a molecule of SiC₅H₁₅N", "lengths_Å": {"Si65–N79": 1.73}, "bonded_neighbours_Å": {"Si65": "N79 1.73, C70 1.87, C66 1.87, C74 1.88", "N79": "C80 1.45, C78 1.45, Si65 1.73"}, "bader_charges_e": {"Si65": 3.02, "N79": -1.51}, "homo_lumo_gap_eV": {"r²SCAN+rVV10": 4.76}}, {"state": "the path's start", "is": "a minimum", "energy_eV": -1.0, "lengths_Å": {"Si65–N79": 1.79, "Si65–Au64": 4.29, "N79–Au63": 2.69}, "bonded_neighbours_Å": {"Au63": "9 Au at 2.90 to 3.01", "Au64": "9 Au at 2.88 to 2.93", "Si65": "N79 1.79, C70 1.86, C66 1.86, C74 1.87", "N79": "C78 1.47, C80 1.47, Si65 1.79"}, "bader_charges_e": {"Au63": 0.04, "Au64": -0.02, "Si65": 2.99, "N79": -1.41, "sum over the atoms from the gas": 0.12}, "work_function_eV": 4.28, "dipole_e_Å": 0.63}, {"state": "the saddle", "is": "a saddle", "energy_eV": 0.93, "lengths_Å": {"Si65–N79": 2.52, "Si65–Au64": 2.52, "N79–Au63": 2.18}, "imaginary_wavenumber_per_cm": 119, "bonded_neighbours_Å": {"Au63": "N79 2.18, 9 Au at 2.91 to 3.01", "Au64": "Si65 2.52, Au49 2.91, Au63 2.91, Au52 2.94, Au60 2.95, Au61 2.95, Au59 2.96, Au47 3.10", "Si65": "C74 1.88, C70 1.88, C66 1.92, Au64 2.52", "N79": "C78 1.46, C80 1.46, Au63 2.18"}, "bader_charges_e": {"Au63": 0.14, "Au64": -0.28, "Si65": 2.6, "N79": -1.0, "sum over the atoms from the gas": 0.22}, "work_function_eV": 4.52, "dipole_e_Å": 0.47}, {"state": "the path's end", "is": "a minimum", "energy_eV": 0.38, "lengths_Å": {"Si65–N79": 3.82, "Si65–Au64": 2.42, "N79–Au63": 2.11}, "bonded_neighbours_Å": {"Au63": "N79 2.11, 9 Au at 2.89 to 3.05", "Au64": "Si65 2.42, 9 Au at 2.86 to 3.07", "Si65": "C74 1.87, C70 1.87, C66 1.88, Au64 2.42", "N79": "C78 1.45, C80 1.45, Au63 2.11"}, "bader_charges_e": {"Au63": 0.17, "Au64": -0.44, "Si65": 2.7, "N79": -0.93, "sum over the atoms from the gas": 0.37}, "moments_muB": {"cell": 0.31, "Au63": 0.03, "Au64": 0.0, "Si65": 0.0, "N79": 0.23}, "work_function_eV": 4.41, "dipole_e_Å": 0.55}]}, "structures": {"about": "Positions in Å of the reacting groups and the atoms that hold them, with the vacuum along +z. The slab is periodic in its plane, so two bonded atoms may be printed a cell apart. The minima and saddles are r²SCAN+rVV10's.", "the path's start": "Au63 -0.04 1.70 13.25; Au64 -1.47 4.22 13.06; Si65 -1.07 2.28 16.86; C66 -1.28 4.06 16.37; H67 -1.92 4.15 15.48; H68 -1.77 4.61 17.17; H69 -0.34 4.57 16.15; C70 -2.63 1.31 16.61; H71 -2.63 0.36 17.14; H72 -2.81 1.10 15.55; H73 -3.49 1.89 16.96; C74 -0.59 2.23 18.68; H75 -0.36 1.22 19.02; H76 -1.43 2.58 19.28; H77 0.26 2.87 18.90; C78 1.55 2.12 16.18; N79 0.24 1.51 15.92; C80 0.32 0.07 16.16; H81 1.53 3.19 15.98; H82 2.31 1.67 15.52; H83 1.88 1.95 17.21; H84 -0.61 -0.42 15.88; H85 0.55 -0.16 17.21; H86 1.12 -0.37 15.54", "the saddle": "Au63 -0.04 1.64 13.20; Au64 -1.45 4.18 13.41; Si65 -1.67 3.83 15.90; C66 -2.73 5.43 16.02; H67 -3.63 5.41 15.40; H68 -3.04 5.49 17.07; H69 -2.16 6.33 15.78; C70 -2.93 2.51 16.39; H71 -2.70 2.12 17.38; H72 -3.01 1.67 15.71; H73 -3.92 2.98 16.42; C74 -0.42 4.26 17.24; H75 -0.09 3.39 17.81; H76 -0.92 4.95 17.92; H77 0.46 4.77 16.84; C78 1.30 2.33 15.79; N79 -0.05 1.98 15.36; C80 -0.42 0.75 16.05; H81 1.59 3.31 15.41; H82 2.04 1.59 15.42; H83 1.37 2.33 16.88; H84 -1.38 0.38 15.71; H85 -0.48 0.94 17.14; H86 0.33 -0.04 15.89", "the path's end": "Au63 -0.01 1.62 13.29; Au64 -1.53 4.26 13.31; Si65 -1.85 4.61 15.68; C66 -2.84 6.11 16.20; H67 -3.88 6.07 15.86; H68 -2.85 6.12 17.30; H69 -2.40 7.05 15.87; C70 -2.72 3.09 16.35; H71 -2.70 3.13 17.45; H72 -2.24 2.18 16.03; H73 -3.77 3.07 16.03; C74 -0.13 4.78 16.41; H75 0.53 3.98 16.09; H76 -0.21 4.75 17.51; H77 0.31 5.74 16.13; C78 1.52 1.54 15.93; N79 0.20 1.39 15.37; C80 -0.44 0.23 15.96; H81 2.02 2.43 15.53; H82 2.18 0.67 15.74; H83 1.44 1.64 17.02; H84 -1.46 0.10 15.58; H85 -0.49 0.36 17.05; H86 0.11 -0.71 15.78"}, "notes_on_the_results": {"doubts": ["The single point of the path's end has a force of 0.19 eV/Å, where the run that made its structure had 0.03. That run had no spin, and the single point has moments."]}, "run_times": ["search for the step's paths with the learned potential PET-MAD and D3(BJ) (86 atoms): 1,572 s on 16 vCPUs (Intel Xeon).", "first guesses at the step's saddles with the learned potential PET-MAD and D3(BJ) (86 atoms): 160 s on 16 vCPUs (AMD EPYC).", "searches for saddles and their ends with a learned potential, and not DFT, 3 runs (86 atoms): 15 to 244 s each on one shared H100.", "turning groups about their bonds, with no energies: 2 s on 4 vCPUs (AMD EPYC).", "relaxations with a learned potential, and not DFT, 2 runs (86 atoms): 23 to 67 s each on one shared H100.", "checks of the proposed structures with the learned potential PET-MAD and D3(BJ), 2 runs (86 atoms): 16 to 60 s each on 8 vCPUs (AMD EPYC).", "r²SCAN+rVV10 relaxation in our DFT code, with the learned potential PET-MAD choosing the steps, 9 runs (64 to 86 atoms): 79 to 1,191 s each on 32 vCPUs (AMD EPYC, AMD EPYC 9755, Intel Xeon).", "r²SCAN+rVV10 single point in our DFT code, with a search for lower electronic states, 12 runs (64 to 86 atoms): 379 to 1,605 s each on 32 vCPUs (AMD EPYC, Intel Xeon).", "r²SCAN+rVV10 relaxation of a molecule in our DFT code, with the learned potential PET-MAD choosing the steps (22 atoms): 36 s on 8 vCPUs (AMD EPYC).", "r²SCAN+rVV10 single point of a molecule in our DFT code, with a search for lower electronic states (22 atoms): 35 s on 8 vCPUs (AMD EPYC).", "r²SCAN+rVV10 search for saddles and their ends in our DFT code, with the learned potential PET-MAD choosing the steps (86 atoms): 2,501 s on 32 vCPUs (AMD EPYC).", "search for the lowest product with the learned potential PET-MAD and D3(BJ) (86 atoms): 412 s on 16 vCPUs (AMD EPYC).", "rev-vdW-DF2 single point in our DFT code, with a search for lower electronic states, 2 runs (64 to 86 atoms): 706 to 751 s each on 32 vCPUs (Intel Xeon).", "RPBE single point in our DFT code, with a search for lower electronic states, 2 runs (64 to 86 atoms): 660 to 908 s each on 32 vCPUs (Intel Xeon).", "rev-vdW-DF2 single point of a molecule in our DFT code, with a search for lower electronic states (22 atoms): 20 s on 8 vCPUs (AMD EPYC).", "RPBE single point of a molecule in our DFT code, with a search for lower electronic states (22 atoms): 12 s on 8 vCPUs (AMD EPYC).", "rev-vdW-DF2 single points on 3 structures in our DFT code, with a search for lower electronic states (86 atoms): 4,789 s on 32 vCPUs (Intel Xeon).", "RPBE single points on 3 structures in our DFT code, with a search for lower electronic states (86 atoms): 1,268 s on 32 vCPUs (Intel Xeon).", "r²SCAN+rVV10 force constants by finite differences in our DFT code, 4 runs (64 to 86 atoms): 447 to 12,529 s each on 32 vCPUs (Intel Xeon).", "r²SCAN+rVV10 force constants by finite differences in our DFT code (22 atoms): 260 s on 8 vCPUs (AMD EPYC)."]}